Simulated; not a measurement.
{"formula": "Ni14CuIn", "space_group": "Amm2", "property": "relaxed structure and formation energy", "method": {"name": "r²SCAN", "program": "dft", "known_error": "On magnetic metals in our tests, it missed measured formation enthalpies by 0.08 eV per atom and volumes by 2% on average. Its competing phases and elements may have used any of our builds. Put on one zero, their energies agreed within 0.13 meV per atom in nine of ten, but about one magnetic run in fifty ended in another state."}, "notes": ["A learned potential took the relaxation's first steps, and DFT finished it. No distortion of lower symmetry was looked for, except any that an order of spins or orbitals brings, so the crystal may be unstable against one.", "The hull is built from a list of measured and predicted phases of these elements, in the same method. Most of those were relaxed by a learned potential and then loosely by DFT, which in a few left the potential's cell as it was.", "In our tests the cohesive energies of 22 transition metals missed by 0.4 eV per atom on average, and a compound carries its elements' errors in proportion.", "The states at the Fermi level are averaged over about 0.1 eV.", "A label such as Ni1 counts that element's sites, in the structure's order.", "The formation energy is relative to ferromagnetic fcc Ni, fcc Cu and tetragonal In.", "Our list of phases has no other structure of this formula, so none was compared.", "r²SCAN can give a metal moments that are too large, or that the real one lacks, and can choose the wrong order."], "values": {"formation_energy_eV_per_atom": 0.052, "energy_above_hull_meV_per_atom": 80, "cohesive_energy_eV_per_atom": 4.41, "band_gap_eV": 0.0, "states_at_fermi_level_per_eV_per_atom": 1.1, "unenhanced_sommerfeld_coefficient_mJ_per_K2_per_mol_of_atoms": 2.6, "density_g_per_cm3": 9.31, "volume_Å3_per_atom": 11.15, "magnetic_order": "ferromagnetic", "kind_of_order_is_decided_in_this_method": true, "net_moment_μB_per_formula_unit": 8.98, "dimensions_of_bonding": 3, "is_polar": true, "nearest_neighbours_Å": {"Ni–Ni": 2.43, "Ni–Cu": 2.49, "Ni–In": 2.5}, "neighbours": {"Ni1, Ni2 and Ni5": "12 Ni at 2.43 to 2.53 Å [anticuboctahedron]", "Ni3": "11 Ni at 2.43 to 2.56 Å and 1 In at 2.58 Å [cuboctahedron]", "Ni4": "11 Ni (1 at 2.49, 4 at 2.50 and 6 at 2.51 Å) and 1 Cu at 2.53 Å [cuboctahedron]", "Ni6": "2 Cu at 2.49 and 2.52 Å, 2 In at 2.50 and 2.51 Å and 8 Ni at 2.50 to 2.57 Å [anticuboctahedron]", "Ni7": "10 Ni at 2.43 to 2.57 Å, 1 Cu at 2.57 Å and 1 In at 2.59 Å [cuboctahedron]", "Cu": "10 Ni at 2.49 to 2.57 Å and 2 In at 2.51 Å [anticuboctahedron]", "In": "10 Ni at 2.50 to 2.59 Å and 2 Cu at 2.51 Å [anticuboctahedron]"}, "lowest_mixture_of_other_formulas": [{"formula": "Ni", "share_of_atoms": 0.812}, {"formula": "NiIn", "space_group": "P6/mmm", "share_of_atoms": 0.125, "formation_energy_eV_per_atom": -0.222, "structure_is_from": "the Materials Project"}, {"formula": "Cu", "share_of_atoms": 0.062}], "energy_above_that_mixture_meV_per_atom": 80}, "structure": {"cell": {"a": 8.202, "b": 5.01, "c": 8.68}, "sites": [["Ni", "2a", 0, 0, 0], ["Ni", "2a", 0, 0, 0.5006], ["Ni", "4c", 0.2416, 0, 0.163], ["Ni", "4c", 0.2489, 0, 0.6656], ["Ni", "4d", 0, 0.2489, 0.7483], ["Ni", "4e", 0.5, 0.2501, 0.083], ["Ni", "8f", 0.2396, 0.246, 0.9176], ["Cu", "2b", 0.5, 0, 0.835], ["In", "2b", 0.5, 0, 0.3334]], "relaxed_in": "r²SCAN", "before_relaxation": {"source": "a guess, made by putting other elements into a known structure and scaling its cell", "space_group": "Amm2", "cell": {"a": 8.276, "b": 5.054, "c": 8.691}, "sites": [["Ni", "2a", 0, 0, 0], ["Ni", "2a", 0, 0, 0.5004], ["Ni", "4c", 0.2484, 0, 0.1674], ["Ni", "4c", 0.2527, 0, 0.6689], ["Ni", "4d", 0, 0.2489, 0.7504], ["Ni", "4e", 0.5, 0.2499, 0.0868], ["Ni", "8f", 0.2529, 0.2476, 0.9173], ["Cu", "2b", 0.5, 0, 0.836], ["In", "2b", 0.5, 0, 0.3358]]}}, "run_times": {"relaxation_and_ground_state": ["The learned potential PET-OMat, first guess at the structure, which DFT may not use (16 atoms): 8 s on 4 vCPUs (Intel Xeon).", "r²SCAN single point, 2 runs (16 atoms): 43 s (256 k-points, light settings) and 46 s (48 k-points, spin-polarised) on 4 vCPUs (Intel Xeon).", "r²SCAN single point, 15 runs: from 22 s (16 atoms, 256 k-points, spin-polarised, light settings) to 8.6 min (32 atoms, 648 k-points, spin-polarised) on 16 vCPUs (Intel Xeon), summing to 20 min.", "r²SCAN relaxation, 3 runs: from 21 s (16 atoms, 240 k-points, 5 steps) to 11 min (32 atoms, 648 k-points, spin-polarised, 4 steps) on 16 vCPUs (Intel Xeon), summing to 13 min.", "r²SCAN single point (16 atoms, 256 k-points, spin-polarised, light settings): 6.0 min on 16 vCPUs (AMD EPYC).", "r²SCAN single point with band energies (16 atoms, 1,296 k-points, bands at 223 k-points, spin-polarised): 4.3 min on 16 vCPUs (Intel Xeon).", "Together these used 12 vCPU-hours."]}}